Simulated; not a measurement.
{"formula": "Gd(SO4)Cl", "space_group": "P2_1/c", "property": "Mössbauer parameters", "of": {"nucleus": "155Gd"}, "method": {"name": "r²SCAN", "program": "dft", "known_error": "In our tests its isomer shifts missed 17 measured ones by 0.02 mm/s on average, of a range of 0.7."}, "notes": ["The parameters are for atoms at rest. Velocities are for the γ ray of 86.5 keV. The coupling is eQVzz, for the ground level's tabulated quadrupole moment Q of +1270 mb (Stone, IAEA, INDC(NDS)-0833, 2021).", "The isomer shift is against a source in SmPd₃, from the density at the nucleus by a straight line that is fitted to the measured shifts of 17 sites. Thirteen of those sites are in closely related silicides, and none is in an oxide. In our tests on three metals, Vzz was 0.4 to 1.6 times the measured one.", "Spin–orbit coupling is left out, which can move the gradients at and beside Gd. In our tests it moved some heavy elements' by next to nothing, and Bi's in Bi₂Se₃ by over half.", "The gradients are those of the magnetic state, whose order, uneven filling of the orbitals or slight distortion can give a site a gradient or an asymmetry that the structure's symmetry forbids.", "The remaining notes are on the crystal's structure and ground state.", "The gap in r²SCAN is typically 20 to 30% too narrow, by our tests.", "r²SCAN can choose the wrong magnetic order, or give one to a crystal that really has none."], "caution": "The crystal's structure or ground state is in some doubt; see the notes after the results.", "values": {"sites": {"Gd": {"isomer_shift_mm_per_s": 0.64, "quadrupole_coupling_mm_per_s": -4.75, "Vzz_1e21_V_per_m2": -10.8, "asymmetry": 0.36, "Vzz_axis": "at 48° to its shortest bond (to O)"}}}, "structure": {"cell": {"a": 9.469, "b": 6.579, "c": 6.811, "beta": 104.99}, "sites": [["Gd", "4e", 0.2363, 0.0967, 0.1737], ["S", "4e", 0.3571, 0.5597, 0.2089], ["Cl", "4e", 0.0302, 0.1367, 0.8058], ["O", "4e", 0.2796, 0.0721, 0.5323], ["O", "4e", 0.281, 0.7458, 0.6961], ["O", "4e", 0.3462, 0.0579, 0.889], ["O", "4e", 0.4919, 0.0896, 0.2972]], "relaxed_in": "r²SCAN", "starting_structure": "a calculated one from the Materials Project"}, "ground_state": {"method": "r²SCAN", "program": "dft", "energy_above_hull_meV_per_atom": 0, "magnetic_order": "antiferromagnetic", "kind_of_order_is_decided_in_this_method": false}, "notes_on_the_results": {"notes": ["No hyperfine field is given, since in our tests at Eu and Gd its contact part was 3 to 8 times the whole measured field.", "The remaining notes are on the crystal's structure and ground state.", "The magnetic order is undecided, since the lowest states are too close to rank with confidence.", "The gap depends on the order: in r²SCAN and on the same k-points, another state, with a net moment of 3.5 μB per formula unit, has a gap that is 0.05 eV narrower."]}, "run_times": {"this_property": ["r²SCAN single point with electric field gradients (28 atoms, 90 k-points, spin-polarised): 65 s on 16 vCPUs (AMD EPYC)."]}}